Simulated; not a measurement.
{"material": "amorphous Hf₇₃Nb₁₇La₁₀ oxide", "nominal_atomic_percent": {"Hf": 24.05, "La": 3.29, "Nb": 5.6, "O": 67.05}, "how_its_cells_were_made": "The learned potential PET-MAD-S 1.6 cooled 6 melts of about 100 atoms (starting temperature 4200 to 4500 K) at 93 to 290 K/ps, with its pressure corrected to DFT's, to 45% of their starting temperature, and then to 300 K in a few ps. VASP, in r²SCAN+rVV10 without spin, then relaxed each glass's atoms and volume at 0 K. Springs kept the hot anions from pairing. So fast a quench leaves more disorder than a real glass has, and the composition may really crystallise or unmix.", "cell": "Number 2 of 6. One cell's values scatter about the glass's.", "atoms_in_the_cell": {"Hf": 24, "La": 4, "Nb": 6, "O": 69}, "structure": {"method": "A learned potential's quench, last relaxed in r²SCAN+rVV10 by our DFT code.", "cubic_cell_side_angstrom": 10.978, "positions_angstrom": {"Hf": [[4.83, 4.34, 1.15], [8.15, 3.27, 6.53], [6.58, 7.5, 1.87], [5.12, 0.05, 7.87], [5.52, 7.94, 5.99], [0.54, 9.59, 0.08], [3.62, 8.21, 9.16], [10.51, 2.45, 9.39], [8.84, 8.24, 3.82], [5.24, 10.51, 0.38], [5.31, 2.52, 4.63], [3.19, 2.57, 9.85], [4.2, 9.15, 3.19], [4.67, 4.95, 7.33], [10.95, 0.14, 2.89], [1.92, 0.39, 7.85], [1.43, 5.34, 7.76], [0.24, 8.45, 8.12], [2.09, 2.68, 4.87], [6.79, 2.89, 9.38], [2.91, 1.05, 1.98], [1.55, 8.74, 4.69], [8.77, 6.88, 6.74], [0.94, 3.72, 1.68]], "La": [[8.17, 3.57, 2.93], [9.94, 6.43, 0.57], [7.93, 9.59, 9.25], [3.49, 5.9, 4.28]], "Nb": [[2.46, 7.01, 0.94], [10.94, 5.12, 4.54], [8.71, 0.89, 0.76], [9.91, 10.97, 6.28], [7.01, 6.27, 9.81], [6.91, 10.86, 5.1]], "O": [[8.25, 5.11, 7.09], [10.14, 8.38, 9.88], [10.7, 6.62, 7.34], [5.85, 5.0, 9.09], [7.52, 7.78, 5.39], [1.43, 1.68, 9.43], [1.15, 1.95, 2.97], [2.54, 8.82, 10.93], [1.63, 4.37, 3.58], [7.77, 2.5, 0.41], [4.85, 7.26, 7.89], [0.96, 4.21, 6.0], [5.55, 9.66, 4.64], [3.7, 1.44, 8.3], [9.54, 0.55, 10.1], [7.0, 3.55, 4.9], [3.41, 9.89, 7.79], [6.44, 9.71, 7.02], [2.79, 3.02, 0.98], [10.72, 1.02, 7.64], [8.45, 6.73, 2.4], [0.88, 9.6, 6.44], [8.64, 2.77, 8.54], [9.9, 10.22, 1.34], [2.67, 7.82, 2.71], [9.35, 1.45, 2.52], [6.21, 3.24, 7.44], [0.23, 4.18, 8.87], [3.77, 6.69, 10.54], [5.08, 3.08, 10.56], [7.39, 7.85, 10.91], [9.44, 9.21, 7.29], [10.33, 4.75, 2.64], [2.99, 5.8, 6.64], [3.6, 2.03, 3.65], [2.1, 1.25, 6.11], [5.48, 5.94, 5.79], [5.61, 3.6, 2.75], [0.6, 7.88, 1.14], [1.28, 0.07, 1.27], [8.65, 10.09, 4.88], [4.6, 10.95, 2.3], [6.27, 5.67, 0.78], [5.24, 9.55, 9.58], [10.8, 0.7, 4.86], [9.58, 3.76, 4.99], [6.76, 1.14, 3.78], [3.06, 4.23, 8.68], [3.54, 8.26, 5.17], [3.51, 5.58, 1.89], [10.64, 2.86, 0.41], [3.89, 3.61, 5.62], [1.84, 7.27, 8.6], [5.34, 7.35, 3.47], [1.15, 6.74, 4.7], [7.44, 9.07, 2.75], [6.4, 0.93, 9.18], [2.33, 10.28, 3.56], [9.62, 6.52, 4.84], [10.75, 9.14, 3.71], [5.49, 1.01, 6.04], [7.23, 10.73, 0.52], [4.99, 8.71, 1.28], [1.22, 5.48, 0.63], [8.29, 1.06, 6.35], [1.05, 9.99, 9.14], [3.72, 0.79, 0.05], [7.6, 7.4, 8.36], [8.43, 5.22, 10.11]]}}, "density": {"method": "The volume that VASP's r²SCAN+rVV10 gave after the learned potential's quench.", "known_error": "It was 4% from the measured density (root mean square) in 45 oxide glasses and dense films.", "g_per_cm3": 8.16}, "thermal_conductivity": {"method": "Calculated by the harmonic theory of Allen and Feldman, in r²SCAN+rVV10 without spin, by our plane-wave PAW DFT code. That relaxed the cell's atoms again at its volume, to 0.003 eV/Å, and found its force constants by perturbation theory, at 500 eV and Γ. They were interpolated to 4×4×4 wavevectors, with the long-ranged forces of the Born charges. A mode's diffusivity sums its couplings to the others by the heat flux, and we gave that sum's delta function a Gaussian's standard deviation of 1.1 meV, which is four spacings of the lower half of the modes. The modes have Bose–Einstein statistics, and the structure is frozen at every temperature. Anharmonicity, the long free paths of sound waves, any electrons' heat and a film's interfaces are left out.", "known_error": "It usually reads low, and it failed its check on films. For about 55 bulk oxide glasses at room temperature, it gave a median 0.8 of the measured value, and 0.65 to 1.1 for eight in ten. About a quarter of those were measured as diffusivities, which we multiplied by our own heat capacities. For 19 oxide and nitride films the median was 0.8 too, but that range was 0.5 to 1.6, and it predicted the changes between one laboratory's films no better than assuming none. In–Zn and In–Ga–Zn oxides read 0.45 to 0.75, and no oxide of Hf or Zr could be checked. Other temperatures are nearly unchecked, and the cold values can be much lower still, as Si₃N₄'s was at 100 K.", "at_300_k_w_per_m_k": 0.794, "along_x_y_and_z_at_300_k_w_per_m_k": [0.832, 0.757, 0.793], "by_temperature_w_per_m_k": {"100 K": 0.401, "150 K": 0.547, "200 K": 0.658, "250 K": 0.737, "300 K": 0.794, "400 K": 0.865, "500 K": 0.904, "600 K": 0.928}}, "dielectric_response": {"method": "Perturbation theory in r²SCAN+rVV10 by our DFT code, on a shifted 2×2×2 mesh, with the ions' part from the harmonic modes at Γ. One soft mode can dominate that part in a cell.", "known_error": "These weren't themselves checked against measurements. In 356 oxide cells both constants were a median 2% above those of a method in VASP, whose static constant erred by about 25% against measured oxides. That one was 1.6 to 1.8 times too high for five of nine films with much La or Zr, and only 0.4 to 0.6 of the four highest measured constants, those of Nb₂O₅, SrTa₂O₆, LaLuO₃ and a bismuth borate.", "electronic_dielectric_constant": 4.47, "static_dielectric_constant": 21.3, "mean_born_charges_e": {"Hf": 5.13, "La": 4.26, "Nb": 5.66, "O": -2.52}}, "notes_on_the_results": {"remarks": ["1 of the 6 melts showed Bragg peaks at first, and ended amorphous only when cooled again, faster."]}, "run_times": ["r²SCAN+rVV10 relaxation, perturbation theory with a field and Allen–Feldman sums in our DFT code (103 atoms): 796 s on 16 vCPUs (AMD EPYC)."]}